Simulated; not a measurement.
{"formula": "Cr4VTe8", "space_group": "P-3m1", "property": "magnetocrystalline anisotropy and orbital moments", "method": {"name": "r²SCAN with spin–orbit coupling, in the projected form, by second variation, summed by tetrahedra, without the spins' canting", "program": "dft", "known_error": "On 20 ferromagnetic metals in our tests, given their measured structures and orders, it had the measured easy direction for 16 and the anisotropy constant within a factor of two for 10, but another order can reverse its sign. r²SCAN has no unique form for spins that can tilt. On 60 random magnets with small cells, in the DFT code but with smearing, older PAW data and coarser k-meshes, the spin–orbit part in its multicollinear form, which we trust less, differed from the projected form's by a median of 21%, and had the other sign for 6."}, "notes": ["The anisotropy field is 2K/M, the magnetic hardness is √(K/μ₀M²), and the bound on the energy product is for a coercivity as large as that field.", "The anisotropy is for 0 K, and includes the dipolar energy. We haven't tested the orbital moments against measurements.", "An element's sites are numbered as they come in the structure.", "The remaining notes are on the crystal's structure and ground state.", "r²SCAN+rVV10 can give a metal moments that are too large, or that the real one lacks, and can choose the wrong order."], "structure": {"cell": {"a": 7.85, "c": 6.16}, "sites": [["Cr", "1a", 0, 0, 0], ["Cr", "3f", 0.5, 0, 0.5], ["V", "1b", 0, 0, 0.5], ["Te", "2d", "1/3", "2/3", 0.2579], ["Te", "6i", 0.1682, 0.8318, 0.7505]], "relaxed_in": "r²SCAN+rVV10", "starting_structure": "a calculated one, made by putting other elements into a structure from the Materials Project or the Crystallography Open Database and relaxing it with the learned potential PET-OMat"}, "values": {"anisotropy_constant_MJ_per_m3": 0.92, "anisotropy_energy_meV_per_magnetic_atom": 0.38, "easy_axis": "c", "direction_is_clear_of_the_k_point_error": true, "anisotropy_field_T": 4.8, "magnetic_hardness_parameter": 2.25, "bound_on_the_energy_product_kJ_per_m3": 45, "spin_magnetisation_T": 0.48, "orbital_moments_μB": {"spins along c": {"Cr1": -0.004, "Cr2": 0.02, "V": -0.025, "Te1": 0.027, "Te2": 0.022}, "spins along a": {"Cr1": 0.04, "Cr2": 0.016, "V": -0.02, "Te1": 0.022, "Te2": 0.022}}}, "ground_state": {"method": "r²SCAN+rVV10", "program": "dft", "energy_above_hull_meV_per_atom": 36, "magnetic_order": "ferromagnetic"}, "notes_on_the_results": {"notes": ["Spin–orbit coupling is added to the collinear state by second variation. In r²SCAN the spin moments within atomic spheres are Cr1 3.27, Cr2 3.12, V 1.99, Te1 −0.20, Te2 −0.19 μB. The magnetic atoms are taken to be those of Cr1, Cr2 and V.", "The easy axis is c. Spins at right angles to it, along a, cost 0.376 meV per magnetic atom more, so K = 0.92 MJ/m³, to within about 0.11 from the k-points and how they are summed.", "In meV per magnetic atom, the energy along a less that along c is made of +0.330 from spin–orbit coupling in second variation with smearing, +0.051 from removing the smearing and −0.005 from the dipolar fields between the atoms (without a sample's shape). Half the change in each element's spin–orbit energy is Cr +0.066, V +0.012, Te +0.496. That splits what two elements cause together equally between them, and would add up to the first part if second order were exact. Here the shares add up to +0.574, which is far from it, so they are at best a rough guide to which element causes the anisotropy.", "Orbital moments are means over a site's atoms, projected on orthogonalised (Löwdin) atomic orbitals, in second variation, and positive where parallel to the atom's spin.", "The dipolar part is summed over the spin density of the run without spin–orbit coupling. It leaves out each atom's field on itself, taking an atom to be all the points that lie nearest to it.", "In its projected form, r²SCAN sees the spin density only along the direction that is being tested, so a tilt of the spins away from that direction has no exchange field. Symmetry lets the spins cant when they lie along some of these directions. The projected form leaves out the energy of that canting, which can exceed the whole anisotropy, and reverse its sign.", "By the DFT code's own check, second variation's spin–orbit part may be off even in sign, through terms of higher order in the coupling or too coarse a k-mesh.", "The finest k-mesh has 4,050 points. The directions' energies are summed on it by tetrahedra, which have no smearing but converge more slowly with the k-mesh. The density, the spin and orbital moments and the elements' shares have a Gaussian smearing of 0.1 eV. The PAW data and the cutoff, of 528 eV, are the defaults of the DFT code."]}, "run_times": {"this_property": ["r²SCAN single point (13 atoms, 150 k-points, spin-polarised): 20 s on 8 vCPUs (Intel Xeon).", "NumPy and SciPy, dipolar sum over the spin density: 8 s on 8 vCPUs (Intel Xeon).", "r²SCAN single point with force-theorem magnetic anisotropy, continued from the converged state, 2 runs (13 atoms, 150 k-points, spin-polarised): 3.2 min (1,200-point k-mesh for the non-self-consistent bands) and 7.2 min (4,050-point k-mesh for the non-self-consistent bands) on 8 vCPUs (Intel Xeon).", "Together these used 87 vCPU-minutes."]}}